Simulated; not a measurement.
{"formula": "Li2Ga2GeS6", "space_group": "Fdd2", "property": "Pockels effect", "method": {"name": "r²SCAN perturbation theory for χ⁽²⁾, the Raman tensors, the Born charges and the vibrations at Γ, in a clamped cell at 0 K and at low optical frequency", "program": "The DFT code, with our own scripts for combining those by Veithen, Gonze and Ghosez's formula", "known_error": "In our tests on ten bulk crystals with gaps over 1.5 eV in r²SCAN, a main entry was typically 16% from the measured one and 0.6 to 1.3 times it, but three or four times off against films of AlN and GaN, and other entries were rougher."}, "notes": ["r is in Voigt's notation, with x, y and z along a, b and c. Symmetry gives the entries that aren't listed, and all change sign in the inverted crystal.", "Each largest value is over all polarisations of the light and directions of the field. The field's sense, which isn't given, is the one that makes r positive, and its parts' signs follow that.", "A field E changes the refractive index n by −n³rE/2.", "The remaining notes are on the crystal's structure and ground state.", "The gap in r²SCAN is typically 20 to 30% too narrow, by our tests."], "structure": {"cell": {"a": 12.245, "b": 22.861, "c": 6.861}, "sites": [["Li", "16b", 0.0824, 0.2035, 0], ["Ga", "16b", 0.1108, 0.1161, 0.5563], ["Ge", "8a", 0, 0, 0.2645], ["S", "16b", 0.0574, 0.427, 0.5796], ["S", "16b", 0.067, 0.3685, 0.1062], ["S", "16b", 0.1022, 0.2735, 0.692]], "relaxed_in": "r²SCAN", "starting_structure": "a calculated one from the Materials Project"}, "values": {"largest_r_pm_per_V": 2.35, "largest_n3r_pm_per_V": 23.1, "largest_n3r_over_the_permittivity_along_the_field_pm_per_V": 2.5, "of_the_largest_r": {"light_polarised": "at θ = 45° from z and φ = 0° from x", "field": "along a", "electrons_part_pm_per_V": 1.76, "ions_part_pm_per_V": 0.59, "clamped_permittivity_along_the_field": 9.24, "vibrations_that_give_most": [{"frequency_cm-1": 127, "part_pm_per_V": 0.73, "kinetic_energy": "72% on S and 22% on Ga"}, {"frequency_cm-1": 366, "part_pm_per_V": -0.43, "kinetic_energy": "71% on S and 26% on Ga"}, {"frequency_cm-1": 182, "part_pm_per_V": 0.38, "kinetic_energy": "47% on Li and 46% on S"}]}, "r_pm_per_V": {"r51": -2.35, "r33": 1.17, "r13": -1.12, "r23": 0.51, "r42": 0.45}, "electrons_parts_pm_per_V": {"r51": -1.77, "r33": 0.44, "r13": -1.67, "r23": 0.67, "r42": 0.71}, "ions_parts_pm_per_V": {"r51": -0.58, "r33": 0.73, "r13": 0.55, "r23": -0.16, "r42": -0.26}, "refractive_indices_for_light_polarised": {"along a": 2.175, "along b": 2.182, "along c": 2.11}}, "ground_state": {"method": "r²SCAN", "program": "dft", "energy_above_hull_meV_per_atom": 33, "magnetic_order": "none"}, "notes_on_the_results": {"notes": ["The electrons' response keeps r²SCAN's own gap, which is about 3.1 eV on its k-mesh, though a mesh can miss the band edges. The cell is clamped, as above its acoustic resonances, so the part that a piezoelectric strain adds is left out.", "The product n³r is largest for about the same light and field as r.", "The ratio of n³r to the clamped permittivity along the field is largest for about the same light and field as r."]}, "run_times": {"this_property": ["r²SCAN DFPT Raman tensors and χ⁽²⁾ with their ground state (22 atoms, 9 k-points, 4×4×4 k-mesh for the density and further k-points of its own for the field's response): 4.2 min on 16 vCPUs (AMD EPYC).", "r²SCAN DFPT Γ-point phonons, permittivity and Born charges with their ground state (22 atoms, 20 k-points, further k-points of its own for the field's response): 4.1 min on 4 vCPUs (Intel Xeon 6975P-C).", "Together these used 84 vCPU-minutes."]}}